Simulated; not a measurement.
{"material": "amorphous SiO₂/largely crystalline HfO₂ with an oxide layer of 75% Zr and 25% Dy", "family": "dipole layers between amorphous silica and largely crystalline hafnia", "design": {"dopant": "Dy", "codopant": "Zr", "share": 75}, "added_cations_1e14_per_cm2": {"Dy": 1.81, "Zr": 5.44}, "method": "Learned potentials made this structure. NEP89 quenched the two films, and PET-MAD relaxed them, and then, with every mass set to 25 u, melted the middle of the stack at 5000 K, held it at 3200 K for 4.5 ps, cooled it to 1400 K in 9 ps and then to 100 K, and relaxed it. r²SCAN in our DFT code at 500 eV (PAW, Γ point, dipole correction) then relaxed it for up to 12 steps, towards 0.12 eV/Å. Atoms tagged 0 stayed where the potentials put them, and those tagged 2 moved as one body. The undoped stacks' and crystalline oxides' values were calculated beforehand in our DFT code, with the same PAW files. A threshold shift is the vacuum step of a blank, which is the same stack with a layer of HfO₂, less this stack's. The learned potential is poor for open 4f shells, so it melted Y in place of Dy, and only the DFT relaxation tells the two apart. There Dy is trivalent, with its 4f electrons held in the core, so their levels are left out of the gap.", "check_against_measurements": "This method missed its check: for six elements, differences between mean shifts were 0.32 V off, where 0.25 was allowed and predicting no change gives 0.44. That supports a large change's direction, and not its size. The other quantities are unchecked. Measured with Dy alone, in other stacks: about −0.25 V from a 1 nm cap, of which an unknown share reached the interface (Van Elshocht et al., Journal of Vacuum Science and Technology B 27, 209, 2009). No measured shift was compared for Zr.", "limits": "There is no silicon channel, gate metal or fixed charge, and the layer was put at the interface by hand. The potentials have no explicit long-range electrostatics. PET-MAD's energies favour large dipoles more than r²SCAN's do, so it probably exaggerates differences between layers. The slab's free faces can set its gap. The melt's height is fixed by an assumed volume for each oxide, which the added thickness mostly repeats.", "note": "This is one small glass. Its step scatters from glass to glass by 0.6 to 1.2 V, depending on the layer, so only the mean of many is a prediction. A state's shares are as our DFT code divides it among the atoms, and another division would give other shares.", "caution": "Some of these results are doubtful; see the notes after them.", "zero_of_the_shifts": "The blank only adds HfO₂ to HfO₂, which should shift nothing, yet its vacuum step lies 0.26 ± 0.05 V from that of the stack with no layer, for an unknown cause. So the zero of these shifts is unsure by about that much, and those from the blank were mostly more negative than the measured ones. This layer's mean shift is negative from the blank and positive from the stack with no layer, so the calculation doesn't show which way it moves a threshold.", "threshold_shift_of_all_cells_V": {"mean": -0.199, "standard_error": 0.063, "cells": 128, "mean_from_the_stack_with_no_layer": 0.065}, "r2SCAN": {"vacuum_step_hafnia_less_silica_eV": -1.954, "slab_gap_eV": 4.08, "highest_filled_state_shares": {"O": 0.94, "Si": 0.0, "Hf": 0.02, "Dy": 0.0, "Zr": 0.03}, "lowest_empty_state_shares": {"O": 0.36, "Si": 0.01, "Hf": 0.09, "Dy": 0.06, "Zr": 0.47}, "threshold_shift_V": 0.335, "largest_force_left_eV_per_angstrom": 0.067, "dopants": {"Dy": {"effective_coordination_number": 4.31, "oxygen_bond_angstrom": 2.267, "share_of_its_oxygens_on_Si": 0.4, "share_of_its_oxygens_on_Hf": 0.5}, "Zr": {"effective_coordination_number": 5.63, "oxygen_bond_angstrom": 2.103, "share_of_its_oxygens_on_Si": 0.21, "share_of_its_oxygens_on_Hf": 0.68}}, "Si_O_Si_bridges": 43, "oxygens_on_one_Si": 10, "O_O_bonds": 0}, "structure_from_the_learned_potentials": {"cell_angstrom": [10.5, 10.5, 30.0], "elements": "O O O O O O Si Si O Si Si O Si Si O O O Si O O O O O Si O Si O O O O O O Si O O Si Si Si O Si O O O O Si O O O Si O O Si Si Si O Si O O O Si O Si O O O Si O O O Si O O O Hf O Hf O O Hf O O O O O Hf Hf O O O O O O Hf O Hf O O O O Hf O O O O O O Hf Hf Hf Hf O O Hf O O O Hf Hf O O O Hf O O O Hf Hf Hf O Hf O O O Hf Hf O O Hf O O O O O Hf O O O O Dy Zr O O O O O O Zr Zr O Zr Zr Dy Zr O O O O", "tags": "01001011010111000000111110000110010111011001010100001110001000111111111121122112221212221211211211112221111212112222212221212222212112111211211111111111111111111111111", "positions_angstrom": [[6.141, 8.973, 7.763], [0.748, 3.786, 13.697], [9.391, 1.949, 9.523], [10.166, 5.298, 6.717], [0.977, 7.744, 10.307], [6.963, 2.756, 8.876], [8.322, 3.221, 9.7], [1.057, 8.831, 14.177], [1.742, 6.793, 5.945], [4.938, 8.66, 10.72], [8.683, 5.002, 7.323], [8.924, 0.233, 11.587], [7.63, 3.41, 12.907], [3.975, 9.979, 13.503], [5.403, 3.307, 6.918], [3.148, 7.397, 8.122], [1.824, 9.548, 8.446], [3.17, 6.574, 6.717], [3.683, 3.306, 8.896], [4.172, 9.455, 9.512], [6.582, 8.543, 10.729], [8.305, 2.009, 13.433], [9.08, 7.281, 11.223], [3.623, 3.365, 10.544], [4.454, 7.114, 10.642], [0.199, 6.823, 6.468], [8.494, 9.266, 7.039], [4.538, 7.1, 5.989], [6.724, 8.22, 5.468], [4.385, 2.032, 11.056], [2.993, 5.083, 13.378], [7.877, 6.436, 7.102], [0.592, 8.653, 9.033], [8.472, 7.979, 15.686], [10.077, 9.801, 9.517], [9.036, 0.406, 9.987], [0.18, 7.155, 11.589], [7.913, 0.568, 12.797], [7.638, 0.006, 9.277], [7.471, 7.329, 11.432], [5.024, 9.551, 14.695], [3.407, 5.007, 6.969], [8.854, 4.558, 8.897], [0.712, 5.654, 11.88], [5.357, 8.448, 6.406], [5.954, 3.125, 13.047], [4.016, 9.436, 6.748], [4.177, 1.101, 13.433], [8.147, 7.855, 6.257], [7.968, 3.675, 6.638], [6.979, 1.038, 6.93], [7.304, 10.127, 7.751], [5.238, 1.787, 12.398], [5.302, 5.775, 10.351], [6.434, 0.737, 12.113], [4.506, 4.257, 7.884], [0.11, 7.644, 7.869], [5.345, 5.358, 8.798], [7.122, 7.417, 12.984], [3.329, 9.028, 8.197], [9.567, 7.525, 5.489], [6.842, 2.643, 7.266], [8.001, 3.475, 11.283], [1.235, 7.735, 15.386], [4.41, 9.27, 12.125], [0.822, 3.511, 15.31], [2.199, 3.568, 11.321], [2.493, 9.566, 13.924], [4.553, 4.576, 11.084], [1.692, 4.544, 12.572], [0.557, 8.054, 12.86], [1.31, 1.988, 15.556], [10.339, 3.602, 24.53], [3.34, 9.257, 19.153], [10.368, 7.894, 20.549], [10.337, 10.293, 23.005], [5.088, 9.174, 22.717], [6.69, 0.042, 20.878], [5.072, 6.732, 20.52], [5.087, 6.452, 22.518], [5.088, 3.923, 22.708], [6.836, 3.603, 24.528], [1.819, 2.729, 18.466], [8.587, 9.178, 22.712], [5.15, 1.458, 20.397], [6.838, 5.041, 22.998], [10.34, 6.409, 24.47], [10.335, 1.159, 24.482], [3.324, 2.588, 20.724], [1.587, 9.173, 22.713], [10.212, 5.349, 20.392], [8.631, 3.386, 18.797], [1.587, 7.7, 24.102], [6.864, 7.896, 20.678], [3.39, 4.008, 19.304], [8.588, 3.928, 22.716], [8.56, 0.307, 19.089], [1.85, 5.326, 18.816], [8.63, 8.328, 18.811], [9.023, 9.899, 15.846], [5.095, 1.202, 22.521], [8.588, 6.455, 22.515], [3.335, 8.849, 24.532], [5.203, 0.143, 18.755], [3.238, 7.793, 20.639], [5.057, 8.058, 18.955], [6.736, 4.15, 18.988], [1.588, 2.454, 24.107], [8.531, 6.751, 20.227], [5.087, 7.702, 24.105], [3.332, 5.268, 20.919], [6.877, 2.598, 20.522], [10.34, 5.039, 22.999], [3.338, 6.406, 24.474], [1.592, 6.45, 22.516], [10.336, 8.85, 24.529], [3.338, 10.287, 23.004], [10.279, 9.495, 19.137], [6.837, 6.409, 24.473], [6.838, 8.851, 24.531], [8.589, 1.207, 22.521], [1.611, 1.498, 20.466], [1.59, 3.921, 22.712], [7.514, 6.083, 18.521], [3.339, 3.6, 24.529], [3.339, 5.039, 22.999], [8.587, 7.705, 24.1], [5.089, 2.455, 24.103], [3.34, 1.158, 24.473], [8.7, 1.748, 20.411], [1.584, 1.2, 22.524], [6.827, 5.305, 20.833], [7.261, 0.356, 16.454], [6.838, 10.293, 23.006], [0.015, 4.127, 18.584], [10.403, 0.174, 20.865], [10.499, 9.973, 14.531], [8.588, 2.455, 24.107], [3.46, 0.032, 20.816], [0.016, 2.709, 20.328], [6.842, 1.16, 24.481], [1.707, 0.144, 18.992], [1.935, 4.59, 15.936], [1.504, 6.712, 20.356], [7.852, 9.965, 13.963], [3.977, 1.686, 16.478], [6.831, 5.963, 10.828], [3.305, 9.773, 17.135], [8.349, 5.244, 15.928], [5.268, 0.12, 16.582], [10.466, 10.15, 17.221], [9.977, 3.694, 16.227], [4.914, 5.436, 18.957], [10.248, 5.851, 17.468], [1.633, 7.988, 18.609], [5.038, 2.908, 18.866], [1.606, 6.552, 16.905], [6.903, 9.359, 19.215], [6.138, 8.584, 16.884], [2.161, 1.019, 17.017], [6.711, 8.232, 14.694], [4.152, 4.813, 15.072], [5.634, 6.639, 17.301], [5.942, 6.414, 15.258], [8.026, 4.587, 13.897], [3.698, 6.305, 16.684], [6.434, 4.542, 16.918]]}, "structure_after_r2SCAN": {"cell_angstrom": [10.5, 10.5, 30.0], "elements": "O O O O O O Si Si O Si Si O Si Si O O O Si O O O O O Si O Si O O O O O O Si O O Si Si Si O Si O O O O Si O O O Si O O Si Si Si O Si O O O Si O Si O O O Si O O O Si O O O Hf O Hf O O Hf O O O O O Hf Hf O O O O O O Hf O Hf O O O O Hf O O O O O O Hf Hf Hf Hf O O Hf O O O Hf Hf O O O Hf O O O Hf Hf Hf O Hf O O O Hf Hf O O Hf O O O O O Hf O O O O Dy Zr O O O O O O Zr Zr O Zr Zr Dy Zr O O O O", "tags": "01001011010111000000111110000110010111011001010100001110001000111111111121122112221212221211211211112221111212112222212221212222212112111211211111111111111111111111111", "positions_angstrom": [[6.141, 8.973, 7.763], [0.69, 3.705, 13.578], [9.391, 1.949, 9.523], [10.166, 5.298, 6.717], [1.018, 7.723, 10.275], [6.963, 2.756, 8.876], [8.32, 3.217, 9.696], [1.032, 8.752, 14.084], [1.742, 6.793, 5.945], [4.944, 8.632, 10.686], [8.683, 5.002, 7.323], [8.922, 0.227, 11.582], [7.616, 3.375, 12.898], [3.936, 9.947, 13.437], [5.403, 3.307, 6.918], [3.148, 7.397, 8.122], [1.824, 9.548, 8.446], [3.17, 6.574, 6.717], [3.683, 3.306, 8.896], [4.172, 9.455, 9.512], [6.583, 8.524, 10.676], [8.262, 1.968, 13.445], [9.084, 7.294, 11.086], [3.613, 3.351, 10.53], [4.456, 7.09, 10.644], [0.199, 6.823, 6.468], [8.494, 9.266, 7.039], [4.538, 7.1, 5.989], [6.724, 8.22, 5.468], [4.373, 2.017, 11.04], [2.873, 5.13, 13.247], [7.877, 6.436, 7.102], [0.592, 8.653, 9.033], [8.425, 7.805, 15.552], [10.077, 9.801, 9.517], [9.038, 0.407, 9.983], [0.158, 7.102, 11.492], [7.892, 0.536, 12.777], [7.638, 0.006, 9.277], [7.486, 7.304, 11.332], [4.992, 9.475, 14.598], [3.407, 5.007, 6.969], [8.854, 4.558, 8.897], [0.585, 5.566, 11.75], [5.357, 8.448, 6.406], [5.927, 3.097, 13.048], [4.016, 9.436, 6.748], [4.153, 1.066, 13.392], [8.147, 7.855, 6.257], [7.968, 3.675, 6.638], [6.979, 1.038, 6.93], [7.304, 10.127, 7.751], [5.226, 1.76, 12.372], [5.299, 5.749, 10.348], [6.422, 0.719, 12.081], [4.506, 4.257, 7.884], [0.11, 7.644, 7.869], [5.345, 5.358, 8.798], [7.169, 7.352, 12.89], [3.329, 9.028, 8.197], [9.567, 7.525, 5.489], [6.842, 2.643, 7.266], [7.98, 3.44, 11.279], [1.232, 7.656, 15.284], [4.401, 9.244, 12.079], [0.813, 3.384, 15.178], [2.164, 3.53, 11.249], [2.449, 9.539, 13.847], [4.547, 4.554, 11.09], [1.604, 4.51, 12.463], [0.55, 7.943, 12.792], [1.28, 1.853, 15.374], [10.329, 3.472, 24.334], [3.335, 9.098, 18.995], [10.363, 7.759, 20.366], [10.327, 10.163, 22.808], [5.078, 9.044, 22.521], [6.686, -0.094, 20.685], [5.069, 6.584, 20.33], [5.077, 6.322, 22.322], [5.078, 3.793, 22.512], [6.826, 3.473, 24.331], [1.793, 2.561, 18.273], [8.577, 9.048, 22.516], [5.15, 1.316, 20.211], [6.827, 4.911, 22.802], [10.33, 6.279, 24.274], [10.325, 1.029, 24.285], [3.317, 2.452, 20.516], [1.577, 9.043, 22.517], [10.203, 5.208, 20.25], [8.618, 3.244, 18.619], [1.577, 7.57, 23.905], [6.874, 7.756, 20.465], [3.384, 3.854, 19.09], [8.578, 3.798, 22.52], [8.568, 0.162, 18.924], [1.825, 5.157, 18.653], [8.642, 8.196, 18.597], [8.973, 9.73, 15.753], [5.085, 1.072, 22.324], [8.578, 6.325, 22.319], [3.324, 8.719, 24.336], [5.171, -0.018, 18.604], [3.224, 7.647, 20.474], [5.037, 7.9, 18.783], [6.728, 4.007, 18.801], [1.578, 2.324, 23.91], [8.538, 6.613, 20.022], [5.077, 7.572, 23.908], [3.33, 5.117, 20.717], [6.864, 2.465, 20.342], [10.33, 4.909, 22.802], [3.328, 6.276, 24.278], [1.582, 6.32, 22.32], [10.326, 8.72, 24.332], [3.327, 10.157, 22.807], [10.278, 9.357, 18.978], [6.827, 6.279, 24.276], [6.828, 8.721, 24.334], [8.579, 1.078, 22.324], [1.606, 1.362, 20.272], [1.579, 3.791, 22.516], [7.533, 5.936, 18.325], [3.329, 3.47, 24.333], [3.328, 4.909, 22.803], [8.577, 7.575, 23.904], [5.079, 2.325, 23.906], [3.33, 1.028, 24.277], [8.684, 1.619, 20.225], [1.574, 1.071, 22.327], [6.823, 5.166, 20.635], [7.236, 0.187, 16.424], [6.828, 10.163, 22.809], [0.017, 3.949, 18.385], [10.406, 0.043, 20.688], [10.441, 9.861, 14.432], [8.578, 2.325, 23.911], [3.443, -0.103, 20.641], [0.008, 2.57, 20.133], [6.832, 1.03, 24.285], [1.704, -0.016, 18.823], [1.929, 4.453, 15.79], [1.493, 6.554, 20.177], [7.806, 9.906, 13.92], [3.904, 1.512, 16.343], [6.842, 5.929, 10.77], [3.294, 9.595, 16.979], [8.406, 5.226, 15.89], [5.222, 0.003, 16.464], [10.478, 10.02, 17.066], [9.995, 3.573, 16.145], [4.915, 5.279, 18.781], [10.24, 5.743, 17.343], [1.634, 7.829, 18.443], [5.044, 2.753, 18.666], [1.596, 6.423, 16.763], [6.908, 9.213, 19.002], [6.116, 8.432, 16.739], [2.081, 0.816, 16.827], [6.647, 8.121, 14.568], [4.118, 4.752, 14.854], [5.587, 6.494, 17.125], [5.746, 6.358, 15.052], [8.038, 4.556, 13.865], [3.651, 6.13, 16.583], [6.426, 4.478, 16.725]]}, "notes_on_the_results": {"known_limit": "Where our DFT code holds a lanthanide's 4f shell in the core, it uses pslibrary's PAW files with an added f projector. That projector was set by agreement with VASP, so a repeat in VASP isn't wholly independent. "}, "run_times": ["melt and quench of 2 cells with the learned potential PET-MAD, 64 runs (167 atoms): 2,020 to 5,222 s each on 4 vCPUs (AMD EPYC, Intel Xeon).", "r²SCAN relaxation in our DFT code, 128 runs (167 atoms): 122 to 805 s each on 16 vCPUs (AMD EPYC, Intel Xeon).", "HSE06 single point in our DFT code, 4 runs (167 atoms): 458 to 646 s each on 16 vCPUs (AMD EPYC)."]}